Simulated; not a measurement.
{"formula": "BaMg2P2", "space_group": "P-3m1", "property": "point defect", "of": {"defect": "interstitial Ba"}, "method": {"name": "HSE06 supercell at one k-point, with the atoms held where r²SCAN+rVV10 left them after a search in PBEsol, and corrected for its size", "program": "VASP 6.6.1, with our DFT code for the band gap and the permittivities, and pydefect 0.10.1 for the correction", "known_error": "This sort of defect wasn't checked systematically, but donors' levels deeper than 0.1 eV were 0.3 eV from measured ones on average, and anion vacancies' 0.5 eV."}, "notes": ["Charges from +2 to 0 were calculated, in a supercell of 50 atoms whose images lie 10.7 Å apart. There, at one mean-value k-point, away from Γ, VASP relaxed six defect structures with PBEsol, and then, with r²SCAN+rVV10, the best at each charge that the defect held. A relaxation stops, often at its first step in the second functional, once it is predicted to gain under 4 meV more in the first or 8 meV in the second, and that gain is counted. One that runs out of steps may have up to 50 meV left. The size correction (after Kumagai and Oba) uses a static permittivity of 13.3 to 15.6 by axis.", "Only its likeliest places were calculated, so a lower one may have been missed. Only the nearest neighbours are listed, so longer bonds may be left out.", "A shallow level's depth isn't the hybrid's own, since the model takes its mass and permittivity from the study in r²SCAN.", "The remaining notes are on the crystal's structure and ground state.", "The gap in r²SCAN+rVV10 is typically 20 to 30% too narrow, by our tests."], "caution": "Some of these results are doubtful; see the notes after them.", "structure": {"cell": {"a": 4.354, "c": 7.581}, "sites": [["Ba", "1a", 0, 0, 0], ["Mg", "2d", "1/3", "2/3", 0.3772], ["P", "2d", "1/3", "2/3", 0.7231]], "relaxed_in": "r²SCAN+rVV10", "starting_structure": "a calculated one from the Materials Project"}, "values": {"host_band_gap_eV": 1.79, "stable_charges": [2, 1, 0], "further_charges_may_be_stable": true, "transition_levels": [{"charges": "+2/+1", "above_valence_band_eV": 1.68, "below_conduction_band_eV": 0.11, "kind": "shallow donor"}, {"charges": "+1/0", "above_valence_band_eV": 1.76, "below_conduction_band_eV": 0.03, "kind": "shallow donor"}]}, "ground_state": {"method": "r²SCAN+rVV10", "program": "our DFT code", "energy_above_hull_meV_per_atom": 0, "magnetic_order": "none"}, "notes_on_the_results": {"notes": ["VASP then ran HSE06 on two of the defect's structures and on the perfect cell, with the atoms held. Those are the states that were stable in r²SCAN or might become so, and the hybrid hasn't tested any other charge. The valence-band top is the perfect cell's highest level, moved by r²SCAN's step from its k-point to the true top, and the gap of 1.8 eV is HSE06's by our DFT code.", "As the Fermi level rises through the gap, the defect's charge goes from +2 to +1, then 0. (+2/+1) is shallow: no deeper state of its electron was found, and a hydrogen-like model with a calculated band mass of 0.41 free-electron masses binds it by roughly 0.11 eV. (+1/0) is shallow: no deeper state of its electron was found, and a hydrogen-like model with a calculated band mass of 0.41 free-electron masses binds it by roughly 0.028 eV. No negative state was found to be stable in the gap.", "Counting from the valence-band top, the study from r²SCAN+rVV10's energies, in the same gap, has (+2/+1) shallow, about 0.11 eV from the conduction-band bottom by a hydrogen-like model; (+1/0) shallow, about 0.028 eV from the conduction-band bottom by a hydrogen-like model.", "At a charge of +2, it has 6 Mg at 2.99 Å, 6 P at 3.07 Å and 2 Ba at 3.84 to 3.86 Å.", "In HSE06 some of the charge is in a band at a charge of +1, so that state is left out.", "No run was made at a negative charge, since the search stops where PBEsol shows no level of the defect's own for more electrons, so such a state isn't ruled out.", "These further numbers aren't settled. A state at a charge of +1 isn't counted, since some of the charge is in a band. If it is counted, then by HSE06's own states, at +2 and +1, (+2/+1) lies 0.18 eV below the conduction-band bottom. The energy of so spread an electron depends on the cell. At its one k-point, the perfect crystal's lowest empty level lies 0.43 eV above the conduction-band bottom, and the electron gains up to 0.11 eV by exchange with itself."]}, "run_times": {"this_property": ["Our DFT code, r²SCAN single point, 2 runs (5 atoms): 5 s (81 k-points) and 7 s (375 k-points) on 4 vCPUs (AMD EPYC).", "Our DFT code, r²SCAN single point with band energies, 4 runs (5 atoms): from 4 s (81 k-points, bands at 12 k-points) to 7 s (81 k-points, bands at 68 k-points) on 4 vCPUs (AMD EPYC), summing to 23 s.", "Our DFT code, HSE06 single point (5 atoms, 144 k-points): 18 s on 16 vCPUs (AMD EPYC).", "Our DFT code, r²SCAN DFPT Γ-point phonons, permittivity and Born charges with their ground state (5 atoms, 144 k-points, further k-points of its own for the field's response): 20 s on 16 vCPUs (AMD EPYC).", "pydefect, finite-size charge corrections, 7 runs: 2 to 3 s each on 4 vCPUs, summing to 18 s.", "Its runs, timed or not, include those on the perfect crystal, and the semilocal search for the defect's structures."]}}